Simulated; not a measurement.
{"formula": "Bi2CuIrO8", "space_group": "Cmmm", "property": "a calculation that gave no result", "of": {"calculation": "magnetocrystalline anisotropy", "settings": {"functional": "r2SCAN", "self-consistent": false}}, "method": {"name": "magnetocrystalline anisotropy, for the crystal as relaxed in r²SCAN+U (U = 3 eV on Cu)", "program": "dft"}, "notes": ["The remaining notes are on the crystal's structure and ground state.", "The magnetic orders were compared without spin–orbit coupling, which is strong on Ir, and can change which is lowest.", "r²SCAN+U can choose the wrong magnetic order, or give one to a crystal that really has none."], "caution": "The crystal's structure or ground state is in some doubt; see the notes after the results.", "structure": {"cell": {"a": 6.562, "b": 6.659, "c": 6.803}, "sites": [["Bi", "4k", 0, 0, 0.2449], ["Cu", "2b", 0.5, 0, 0], ["Ir", "2c", 0.5, 0, 0.5], ["O", "4g", 0.2065, 0, 0], ["O", "4h", 0.2087, 0, 0.5], ["O", "8n", 0, 0.3187, 0.2687]], "relaxed_in": "r²SCAN+U (U = 3 eV on Cu)", "starting_structure": "a calculated one from the Alexandria database"}, "ground_state": {"method": "r²SCAN+U", "program": "dft", "energy_above_hull_meV_per_atom": 68, "magnetic_order": "ferromagnetic", "kind_of_order_is_decided_in_this_method": false}, "notes_on_the_results": {"notes": ["The anisotropy is not settled, since the spins' response to spin–orbit coupling could not be solved.", "The remaining notes are on the crystal's structure and ground state.", "The crystal's relaxation began in space group P-1 with 12 atoms in the primitive cell, and ended within 0.03 Å of the higher symmetry of space group Cmmm.", "The magnetic order is undecided, since the lowest states are too close to rank with confidence.", "The crystal comes out as a metal with its U, which suits insulators: a U favours moments, and an order of charges or orbitals that would open a gap can be missed."]}, "run_times": {"this_calculation": ["r²SCAN single point with force-theorem magnetic anisotropy, stopped by an error (12 atoms, 256 k-points, spin-polarised): 42 s on 16 vCPUs (AMD EPYC)."]}}